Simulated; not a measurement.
{"formula": "Ta4AuAlC2", "space_group": "P-6m2", "property": "Bader charges", "method": {"name": "r²SCAN, with Bader's analysis of the density", "program": "our DFT code", "known_error": "In our tests on over 100 crystals, our DFT code's and VASP's mean charges of an element differed by 0.01 e in the median, and by about 0.3 e at most, in perchlorates, where our DFT code's match a calculation with all the electrons."}, "notes": ["Sites are numbered by element in the order of the structure's list, and are given only where an element's atoms differ by 0.05 e or more.", "A Bader charge is not an oxidation state: in a salt it's usually smaller, and in an alloy it also counts how the atoms share the space.", "Our own script averages the atoms' charges, and gives any maximum of the density on a bond between two like atoms of a non-metal or metalloid to those atoms.", "Electrons between the atoms, as in an electride, count as an atom's unless the density has a maximum there.", "The values leave out spin–orbit coupling."], "values": {"mean_charges_e": {"Ta": 1.34, "Au": -1.11, "Al": -0.18, "C": -2.03}, "charges_of_unlike_sites_e": {"Ta1": 1.07, "Ta2": 1.6}, "mean_basin_volumes_Å3": {"Ta": 13.9, "Au": 21.8, "Al": 17.2, "C": 10.9}}, "structure": {"cell": {"a": 3.12, "c": 13.8}, "sites": [["Ta", "2g", 0, 0, 0.3386], ["Ta", "2h", "1/3", "2/3", 0.1628], ["Au", "1a", 0, 0, 0], ["Al", "1d", "1/3", "2/3", 0.5], ["C", "2i", "2/3", "1/3", 0.2491]], "relaxed_in": "r²SCAN", "starting_structure": "a calculated one from the Open Quantum Materials Database"}, "ground_state": {"method": "r²SCAN", "program": "our DFT code", "energy_above_hull_meV_per_atom": 86, "magnetic_order": "none"}, "run_times": {"this_property": ["Our DFT code, r²SCAN single point with Bader charges (8 atoms, 1,024 k-points): 30 s on 4 vCPUs (AMD EPYC)."]}}